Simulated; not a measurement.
{"material": "I4/m Ti₅Te₄(100) on P-3m1 PtSe₂(0001)", "family": "joints between two conductors", "design": {"substrate": "PtSe2", "film": "Ti5Te4", "fit": 1}, "method": "One abrupt interface between two stoichiometric slabs in vacuum, at 0 K, with the film strained to the substrate. Indices are on the axes of each space group's standard setting. Each crystal was relaxed beforehand in r²SCAN+rVV10 in VASP. The learned potential PET-MAD ranked its faces and endings, and with D3 chose the arrangement, and but for magnetic metals and some other magnets set the film's thinning and inner displacements and each slab's far face, which DFT holds as they are. r²SCAN+rVV10 in our DFT code (PAW, 480 eV, dipole correction) relaxed up to 6 Å on each side of the interface, and the same atoms of each slab alone, for up to three pairs of endings. The values are those of the pair with the highest work of separation less the cost of its two cuts, which is the potential's less what the bare slabs gain in DFT.", "check_against_measurements": {"summary": "The works were compared with published values for 30 pairs. The 6 pairs of solid elements, whose values rest on estimated surface energies, were 0.27 J/m² off (root mean square), but the 24 of a metal on a carbide, nitride or boride, mostly measured as liquid drops and then raised by 28% (the median by which the solid metals' calculated surface energies exceed their liquids' measured surface tensions), were 1.3 J/m² too high on average, and their differences hardly beat predicting none (1.15 against 1.26 J/m²). The work functions of 41 faces, nearly all of elements, were 0.31 eV off, and 0.11 eV too low on average. Works between other compounds, and the distance, are unchecked. About a fifth of the library was added after this comparison: most of its magnets, ordered alloys and semimetals, every crystal of over 24 atoms, and those with Pr, Nd or a noble gas.", "properties": {"work of separation": {"bar": "missed, with an error in a change of 1.18 J/m², against a bar of 0.45 and 1.44 for predicting no change", "least_change_taken_as_resolved": "1.45 J/m²"}, "contact potential": {"bar": "missed, with an error in a change of 0.41 eV, against a bar of 0.30 and 0.82 for predicting no change", "least_change_taken_as_resolved": "0.45 eV"}}}, "warnings": ["Nothing tests how far the two crystals would react in time, or whether this interface could be grown. Other faces, endings or oxygen contents can give very different values."], "caution": "Some of these results are doubtful; see the notes after them.", "substrate": {"formula": "PtSe2", "space_group": "P-3m1", "lattice_lengths_A": [3.73, 3.73, 5.346], "face": "(0001)", "cells_in_the_ending": 1, "outer_planes_before_relaxing": "Se, Pt at 1.3 Å, Se at 2.6 Å", "on_the_relaxed_bare_face": "each element's outermost atom lies at a depth of 0.0 Å for Se and 1.3 Å for Pt", "bare_work_function_eV": 4.95}, "film": {"formula": "Ti5Te4", "space_group": "I4/m", "lattice_lengths_A": [10.152, 10.152, 3.738], "face": "(100)", "cells_in_the_ending": 1, "outer_planes_before_relaxing": "Te, Ti at 0.9 Å, Ti at 1.6 Å, Te at 2.2 Å", "on_the_relaxed_bare_face": "each element's outermost atom lies at a depth of 0.0 Å for Te and 1.1 Å for Ti", "note": "The lattice lengths are the unstrained crystal's, and the bare levels the strained film's.", "bare_work_function_eV": 3.76}, "fit": "2 cells of Ti₅Te₄(100) on 6 of PtSe₂(0001), with [001] along [11-20], in 72.3 Å² and 108 atoms; the film is strained by −0.2% and −4.5% in the plane and +3.0% along its normal", "values": {"work_of_separation_J_per_m2": 0.29, "shortest_distance_across_A": 2.72, "contact_potential_eV": -1.19}, "standard_errors": {"contact_potential_eV": 0.18}, "definitions": {"work_of_separation_J_per_m2": "The energy to part the interface into two relaxed slabs, with the film still strained.", "shortest_distance_across_A": "The shortest distance between an atom of the substrate and one of the film.", "contact_potential_eV": "The film's work function less the substrate's, on the bare faces that join.", "standard_errors": "Rough allowances for tied endings, a field in a slab, charge in r²SCAN's bands or a semimetal's gap on the k-mesh. They aren't statistical, and leave out the method's own error."}, "search": ["the learned potential PET-MAD, with D3's dispersion, relaxed 32 placings, and has a work of separation of 0.33 J/m² for this one", "PtSe₂ ends, before relaxing and in one cell of its face, in Se, Pt at 1.3 Å, Se at 2.6 Å", "Ti₅Te₄ ends, before relaxing and in one cell of its face, in Te, Ti at 0.9 Å, Ti at 1.6 Å, Te at 2.2 Å"], "other_endings": [], "bonding": "shortest distance across 2.72 Å (Ti–Se, the film's atom first); contacts within 1.17 times their covalent radii and 0.7 Å of both atoms' shortest: Ti–Se 1.4 per nm² at 2.72 Å", "structure": {"cell_A": [[3.73, 0.0, 0.0], [0.0, 19.383, 0.0], [0.0, 0.0, 46.08]], "symbols": "Se Pt Se Se Pt Se Se Pt Se Se Pt Se Se Pt Se Se Pt Se Se Pt Se Se Pt Se Se Pt Se Se Pt Se Se Pt Se Se Pt Se Se Pt Se Se Pt Se Se Pt Se Se Pt Se Se Pt Se Se Pt Se Te Ti Ti Te Ti Te Ti Ti Te Te Ti Ti Te Ti Te Ti Ti Te Te Ti Ti Te Ti Te Ti Ti Te Te Ti Ti Te Ti Te Ti Ti Te Te Ti Ti Te Ti Te Ti Ti Te Te Ti Ti Te Ti Te Ti Ti Te", "substrate_atoms": 54, "positions_from_the_learned_potential_A": [[1.87, 1.08, 7.08], [0.01, 19.38, 8.39], [0.0, 2.15, 9.68], [1.87, 1.08, 12.38], [0.0, 0.0, 13.68], [0.0, 2.15, 14.98], [1.86, 1.09, 17.49], [3.73, 0.03, 18.8], [3.73, 2.17, 20.12], [0.01, 4.31, 7.08], [1.87, 3.23, 8.39], [1.87, 5.38, 9.68], [3.73, 4.31, 12.38], [1.87, 3.23, 13.68], [1.87, 5.38, 14.98], [3.73, 4.36, 17.58], [1.86, 3.24, 18.82], [1.86, 5.3, 20.21], [1.87, 7.54, 7.08], [0.01, 6.46, 8.39], [0.0, 8.61, 9.68], [1.87, 7.54, 12.38], [0.0, 6.46, 13.68], [0.0, 8.61, 14.98], [1.86, 7.59, 17.69], [3.73, 6.47, 18.95], [3.72, 8.63, 20.26], [0.01, 10.77, 7.08], [1.87, 9.69, 8.39], [1.87, 11.84, 9.68], [3.73, 10.77, 12.38], [1.87, 9.69, 13.68], [1.87, 11.85, 14.98], [3.72, 10.88, 17.8], [1.86, 9.73, 19.02], [1.86, 11.78, 20.5], [1.87, 14.0, 7.08], [0.01, 12.92, 8.39], [0.0, 15.07, 9.68], [1.87, 14.0, 12.38], [0.0, 12.92, 13.68], [0.0, 15.08, 14.98], [1.86, 13.98, 17.95], [3.72, 12.92, 19.25], [3.72, 15.11, 20.59], [0.01, 17.23, 7.08], [1.87, 16.15, 8.39], [1.87, 18.31, 9.68], [3.73, 17.23, 12.38], [1.87, 16.15, 13.68], [1.87, 18.31, 14.98], [3.72, 17.12, 17.75], [1.86, 16.17, 19.16], [1.86, 18.47, 20.13], [1.84, 6.07, 39.0], [3.7, 17.47, 37.83], [3.71, 5.03, 37.2], [1.84, 19.25, 36.75], [1.84, 16.4, 36.07], [1.84, 3.84, 35.51], [3.71, 18.26, 34.89], [3.71, 5.42, 34.16], [3.71, 1.3, 33.69], [1.84, 16.98, 33.27], [1.84, 3.13, 32.8], [1.85, 0.06, 32.08], [3.71, 4.68, 31.46], [3.71, 1.87, 30.86], [3.71, 18.45, 30.27], [1.84, 3.68, 29.64], [1.84, 0.61, 28.92], [1.84, 6.13, 28.44], [3.71, 2.45, 28.03], [3.71, 17.68, 27.59], [3.71, 4.87, 26.79], [1.85, 19.27, 26.26], [1.85, 6.72, 25.66], [1.84, 3.9, 24.9], [3.71, 18.05, 24.67], [3.71, 5.67, 23.8], [1.85, 17.2, 22.89], [1.84, 15.76, 39.0], [3.7, 7.78, 37.83], [3.71, 14.72, 37.2], [1.84, 9.56, 36.75], [1.84, 6.71, 36.07], [1.84, 13.53, 35.51], [3.71, 8.57, 34.89], [3.71, 15.11, 34.16], [3.71, 11.0, 33.69], [1.84, 7.29, 33.27], [1.84, 12.82, 32.8], [1.85, 9.76, 32.08], [3.71, 14.38, 31.46], [3.71, 11.56, 30.86], [3.71, 8.76, 30.27], [1.84, 13.37, 29.64], [1.84, 10.3, 28.92], [1.85, 15.77, 28.38], [3.71, 12.16, 28.01], [3.71, 8.02, 27.58], [3.71, 14.55, 26.64], [1.84, 9.61, 26.25], [1.85, 16.34, 25.63], [1.85, 13.61, 24.67], [3.71, 8.44, 24.59], [3.71, 15.27, 23.36], [1.84, 7.47, 22.83]], "relaxed_positions_A": [[1.87, 1.08, 7.08], [0.01, 19.38, 8.39], [0.0, 2.15, 9.68], [1.87, 1.08, 12.38], [0.0, 0.0, 13.68], [0.0, 2.15, 14.98], [1.86, 1.06, 17.44], [3.73, -0.0, 18.75], [3.73, 2.13, 20.06], [0.01, 4.31, 7.08], [1.87, 3.23, 8.39], [1.87, 5.38, 9.68], [3.73, 4.31, 12.38], [1.87, 3.23, 13.68], [1.87, 5.38, 14.98], [3.73, 4.34, 17.54], [1.86, 3.21, 18.77], [1.86, 5.28, 20.18], [1.87, 7.54, 7.08], [0.01, 6.46, 8.39], [0.0, 8.61, 9.68], [1.87, 7.54, 12.38], [0.0, 6.46, 13.68], [0.0, 8.61, 14.98], [1.86, 7.57, 17.67], [3.73, 6.45, 18.93], [3.72, 8.59, 20.26], [0.01, 10.77, 7.08], [1.87, 9.69, 8.39], [1.87, 11.84, 9.68], [3.73, 10.77, 12.38], [1.87, 9.69, 13.68], [1.87, 11.85, 14.98], [3.72, 10.86, 17.8], [1.86, 9.7, 19.01], [1.86, 11.74, 20.52], [1.87, 14.0, 7.08], [0.01, 12.92, 8.39], [0.0, 15.07, 9.68], [1.87, 14.0, 12.38], [0.0, 12.92, 13.68], [0.0, 15.08, 14.98], [1.86, 13.96, 18.0], [3.72, 12.89, 19.28], [3.72, 15.09, 20.65], [0.01, 17.23, 7.08], [1.87, 16.15, 8.39], [1.87, 18.31, 9.68], [3.73, 17.23, 12.38], [1.87, 16.15, 13.68], [1.87, 18.31, 14.98], [3.73, 17.08, 17.74], [1.86, 16.15, 19.17], [1.86, 18.46, 20.13], [1.85, 6.06, 39.04], [3.71, 17.46, 37.88], [3.71, 5.02, 37.25], [1.84, 19.24, 36.8], [1.85, 16.39, 36.12], [1.85, 3.83, 35.56], [3.71, 18.25, 34.93], [3.71, 5.41, 34.2], [3.71, 1.29, 33.73], [1.84, 16.97, 33.31], [1.85, 3.12, 32.85], [1.85, 0.05, 32.13], [3.71, 4.67, 31.5], [3.71, 1.86, 30.91], [3.71, 18.44, 30.31], [1.85, 3.67, 29.69], [1.85, 0.6, 28.96], [1.85, 6.13, 28.47], [3.71, 2.43, 28.07], [3.71, 17.68, 27.64], [3.71, 4.86, 26.84], [1.85, 19.25, 26.33], [1.85, 6.75, 25.71], [1.85, 3.94, 24.96], [3.71, 18.06, 24.72], [3.71, 5.72, 23.88], [1.85, 17.2, 22.93], [1.85, 15.75, 39.04], [3.71, 7.77, 37.88], [3.71, 14.71, 37.25], [1.84, 9.55, 36.8], [1.85, 6.7, 36.12], [1.85, 13.52, 35.56], [3.71, 8.56, 34.93], [3.71, 15.1, 34.2], [3.71, 10.99, 33.73], [1.84, 7.28, 33.31], [1.85, 12.81, 32.85], [1.85, 9.75, 32.13], [3.71, 14.37, 31.5], [3.71, 11.55, 30.91], [3.71, 8.74, 30.31], [1.85, 13.36, 29.69], [1.85, 10.29, 28.96], [1.85, 15.77, 28.41], [3.71, 12.15, 28.04], [3.71, 8.04, 27.63], [3.71, 14.55, 26.68], [1.85, 9.61, 26.3], [1.85, 16.36, 25.64], [1.85, 13.64, 24.72], [3.71, 8.46, 24.66], [3.71, 15.26, 23.36], [1.85, 7.5, 22.89]], "largest_force_eV_per_A": 0.05}, "notes_on_the_results": {"warnings": ["PtSe₂ has few states at its Fermi level, which its faces, strain or doping can therefore move, and it's calculated without spin–orbit coupling. On this k-mesh its slab shows a gap of 0.35 eV, within which that level is unsure, and the standard errors allow half of it.", "The calculated cell of PtSe₂ differs in shape from its measured one by over 5%, so the fit and the strains may not be the real crystal's."]}, "run_times": ["structure search with the learned potential PET-MAD and D3 (108 atoms): 166 s on 16 vCPUs (AMD EPYC).", "r²SCAN+rVV10 relaxation of a slab in our DFT code, 3 runs (54 to 108 atoms): 37 to 413 s each on 16 vCPUs (AMD EPYC).", "r²SCAN+rVV10 single point of a slab in our DFT code (108 atoms): 331 s on 60 vCPUs (Intel Xeon).", "r²SCAN+rVV10 single point of a slab in our DFT code, 2 runs (54 atoms): 203 to 239 s each on 16 vCPUs (AMD EPYC, Intel Xeon)."]}